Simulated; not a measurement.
{"formula": "PrLuSe3", "space_group": "Cmcm", "property": "relaxed structure and ground state", "method": {"name": "PBEsol", "program": "our DFT code", "in_general": "The crystal is relaxed with density functional theory in our DFT code, a plane-wave PAW code, using PBEsol, a GGA functional, with spin. DFT starts from a learned potential's guess (PET-MAD or PET-OMat) where that lies near the starting structure, and from the starting structure too where the guess goes far. A few collinear magnetic orders are tried wherever a moment survives, and the relaxation keeps the starting symmetry unless such an order lowers it. All this is at 0 K, for perfectly ordered crystals, without zero-point energy, spin–orbit coupling, a Hubbard U or long-range dispersion forces.", "caveats": ["Holding 4f in the core can leave false steps in formation energy against La and Lu, which keep it in the valence. We haven't measured them in PBEsol. A frozen 4f shell overstates the lanthanides' contraction. In our r²SCAN tests against measured cells, insulators' volumes were typically 2% too large with Pr or Nd and 1 to 2% too small with Dy to Tm, against 0.5% too large with Y, La or Lu.", "Our PAW files hold the 4f electrons of Pr in the core, as those of a trivalent ion, so its 4f moments and levels are left out unless a method treats that shell by name."]}, "notes": ["Pr is calculated as trivalent, with its 4f electrons held in the core, so their moment and levels are left out. Its PAW file is pslibrary's, regenerated by Quantum ESPRESSO 7.5's atomic code with an added f projector that was set by agreement with VASP.", "Holding 4f in the core can leave false steps in formation energy against La and Lu, which keep it in the valence. We haven't measured them in PBEsol. A frozen 4f shell overstates the lanthanides' contraction. In our r²SCAN tests against measured cells, insulators' volumes were typically 2% too large with Pr or Nd and 1 to 2% too small with Dy to Tm, against 0.5% too large with Y, La or Lu."], "structure": {"cell": {"a": 3.99, "b": 12.913, "c": 9.862}, "sites": [["Pr", "4c", 0, 0.252, 0.25], ["Lu", "4a", 0, 0, 0], ["Se", "4c", 0, 0.9164, 0.25], ["Se", "8f", 0, 0.3559, 0.5605]], "relaxed_in": "PBEsol", "starting_structure": "a measured one from the Crystallography Open Database", "before_relaxation": {"space_group": "Cmcm", "cell": {"a": 4.005, "b": 12.996, "c": 9.865}, "sites": [["Pr", "4c", 0, 0.2518, 0.25], ["Lu", "4a", 0, 0, 0], ["Se", "4c", 0, 0.9135, 0.25], ["Se", "8f", 0, 0.3562, 0.5623]]}}, "values": {"volume_Å3_per_atom": 25.4, "density_g_per_cm3": 7.23, "formation_energy_eV_per_atom": -1.868, "band_gap_eV": 0.28, "least_direct_gap_eV": 0.73, "magnetic_order_without_4f_moments": "none"}, "measured": ["Measured at 193 K: a = 4.005 Å, b = 12.996 Å and c = 9.865 Å (Jin et al., Inorganic Chemistry, 2007; COD 4338939). The relaxed volume is 1.0% smaller. In the measured cell, the relaxed fractional coordinates put every atom within 0.04 Å of its measured place."], "notes_on_the_results": {"notes": ["Relaxed PrLuSe₃: space group Cmcm, 10 atoms in the primitive cell, 25.40 Å³ per atom, 7.23 g/cm³", "Neighbours: Pr has 8 Se (2 at 2.91, 4 at 3.07 and 2 at 3.34 Å). Lu has 6 Se (2 at 2.69 and 4 at 2.79 Å) [LuSe₆ octahedron, angles 86 to 94°]. Se1 has 2 Lu at 2.69 Å and 2 Pr at 2.91 Å. Se2 has 2 Lu at 2.79 Å and 3 Pr (2 at 3.07 and 1 at 3.34 Å). The shortest Pr–Pr distance is 3.99 Å and Lu–Lu 3.99 Å.", "Formation energy: −1.868 eV per atom, from double hcp Pr (space group P6_3/mmc), hcp Lu (space group P6_3/mmc) and trigonal Se (space group P3_121).", "Magnetism: no moments survive from a start with parallel spins. Pr's 4f moment is left out, since its 4f electrons are held in the core.", "Band gap (PBEsol): 0.28 eV, indirect, from Γ to the zone-boundary point k = (0, 1, 0). The least direct gap is 0.73 eV, at a point near k = (0, 0.67, 0). Here k is in the reciprocal axes of the conventional cell."]}, "run_times": {"this_calculation": ["Our DFT code, PBEsol single point, 5 runs (10 atoms): from 11 s (48 k-points, spin-polarised) to 18 s (192 k-points) on 4 vCPUs, summing to 68 s.", "Our DFT code, PBEsol relaxation (10 atoms, 80 k-points, 5 steps): 33 s on 4 vCPUs (AMD EPYC).", "Our DFT code, PBEsol single point with band energies, 2 runs (10 atoms, 96 k-points): 16 s (bands at 15 k-points) and 29 s (bands at 99 k-points) on 4 vCPUs (AMD EPYC).", "Together these used 9.7 vCPU-minutes."]}}